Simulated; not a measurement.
{"formula": "NbPd5Al", "space_group": "P4/mmm", "property": "magnetic ground state among collinear orders", "method": {"name": "r²SCAN", "program": "dft", "known_error": "On metals with no moment on V to Ni or in an f shell in our tests, it told rightly whether a magnet has a net moment or is an antiferromagnet in 4 of 7, gave moments to 7 of 18 that have no magnetic order, and made weak magnets' moments several times too large. Its competing phases and elements may have used any of our builds. Put on one zero, their energies agreed within 0.13 meV per atom in nine of ten, but about one magnetic run in fifty ended in another state."}, "notes": ["The moments are spins alone, and a site's is that within a sphere whose radius is about 0.4 of its atom's shortest bond.", "The polarisation is averaged over about 0.1 eV."], "caution": "Some of these results are doubtful; see the notes after them.", "structure": {"cell": {"a": 3.981, "c": 6.878}, "sites": [["Nb", "1a", 0, 0, 0], ["Pd", "1c", 0.5, 0.5, 0], ["Pd", "4i", 0, 0.5, 0.2801], ["Al", "1d", 0.5, 0.5, 0.5]], "relaxed_in": "r²SCAN", "starting_structure": "a calculated one from the Alexandria database"}, "values": {"magnetic_order": "ferromagnetic", "kind_of_order_is_decided_in_this_method": false, "net_moment_μB_per_formula_unit": 0.32, "magnetisation_T": 0.034, "site_moments_μB": {"Nb": 0.24}, "spin_polarisation_at_fermi_level_percent": 47, "list_of_orders": [{"order": "spins opposed in none of the Nb–Nb pairs at 3.98 Å and all at 6.87 Å", "energy_meV_per_magnetic_atom": -1.3}, {"order": "spins opposed in all of the Nb–Nb pairs at 3.98 Å and all at 6.87 Å", "energy_meV_per_magnetic_atom": -0.9}, {"order": "parallel spins", "energy_meV_per_magnetic_atom": 0}, {"order": "spins opposed in all of the Nb–Nb pairs at 3.98 Å and none at 6.87 Å", "energy_meV_per_magnetic_atom": 0.2}]}, "ground_state": {"method": "r²SCAN", "program": "dft", "energy_above_hull_meV_per_atom": 57}, "notes_on_the_results": {"notes": ["By their coarse meshes of k-points, the list's energies can be several meV off.", "The magnetic order is undecided, since the lowest states are too close to rank with confidence. One of them has opposed spins and no net moment, and the values are for another. DFT often gives a metal weak moments that the real one lacks, so this one's may not be real.", "This is the lowest state found from seven collinear starts. The list's distances and energies, per Nb, are from rougher runs with fewer k-points, on the structure relaxed from parallel spins. With the two compared states relaxed and with the full k-points, the best other state lies 0.4 meV per Nb higher. The list leaves out the state without moments, which lies at +3.7."]}}